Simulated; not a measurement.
{"series": "Ru(acac)3* (acac is acetylacetonate, C5H7O2), on the clean faces of conductors", "what_changes": "the face", "about": "These values are gathered from the members' own records, and the series may have further members that aren't given here. A pair of members is compared in the methods that have both. The methods disagree on it if two put it in opposite orders, each by more than any stated margin, and it's otherwise too close to tell if one is within that margin. Signs are counted likewise. A percentage is null where the mean size is within the margin. Agreement between methods doesn't show that they're right.", "quantities": [{"quantity": "the energy of Ru(acac)3(g) → Ru(acac)3*, in eV", "methods_and_checks": ["Plane-wave PAW DFT. rev-vdW-DF2 made the structures and vibrations, from starts that learned potentials proposed, and r²SCAN+rVV10, optB88-vdW and RPBE are single points on those structures. optB88-vdW is close kin to rev-vdW-DF2, so their agreement shows little, and RPBE has no dispersion, so it binds large fragments too weakly. A star marks what is adsorbed. Each fragment is alone in its cell on a clean face, where a film that grows is crowded and rough. Energies are electronic, with no zero-point energy unless they say so. Against 9 binding energies of H, O and small molecules on Ru, Rh and Ir, derived from measurements, the mean absolute error was 0.33 eV (29% of the mean size) in rev-vdW-DF2, 0.49 (43%) in r²SCAN+rVV10, 0.33 (29%) in optB88-vdW and 0.29 (25%) in RPBE. In rev-vdW-DF2, all of them were too strong. RPBE's error is mostly that of NH₃ and two alkanes, which it binds too weakly or not at all. In rev-vdW-DF2, 7 differences between them of over 0.2 eV (0.61 on average) were 25% off, and 100% had the right sign. So rev-vdW-DF2 missed our pass mark (0.2 eV and 25%, with differences under 50% off and 85% right in sign). Trends between faces are barely tested. No measured case had a halogen, a precursor or a large ligand, or was on Mo or a compound. In all 26 whole reactions that were checked against tabulated enthalpies (of metal halides, carbonyls and RuO₄), all four methods put the way from the gaseous precursor to the film too far uphill, by a mean 1.6 to 1.9 eV a molecule (47% to 57% of the mean size). Their spread doesn't show this error, and how it's shared among the steps is unknown."], "members": [{"member": "CsCl-type RuSi(110)", "rev-vdW-DF2": -1.25, "r²SCAN+rVV10": -1.4, "optB88-vdW": -1.32, "RPBE": 2.08}, {"member": "Ru(0001)", "rev-vdW-DF2": -3.3, "r²SCAN+rVV10": -3.88, "optB88-vdW": -3.23, "RPBE": 1.01}, {"member": "Ru(10-11)", "rev-vdW-DF2": -5.55, "r²SCAN+rVV10": -6.45, "optB88-vdW": -5.32, "RPBE": -0.76}, {"member": "Ru(10-15)", "rev-vdW-DF2": -5.6, "r²SCAN+rVV10": -6.42, "optB88-vdW": -5.63, "RPBE": -1.45}, {"member": "RuAl(100)", "r²SCAN+rVV10": -3.42, "optB88-vdW": -3.85, "RPBE": -0.87}, {"member": "RuAl(110)", "rev-vdW-DF2": -3.98, "r²SCAN+rVV10": -4.4, "optB88-vdW": -4.01, "RPBE": 0.01}]}]}